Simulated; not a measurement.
{"material": "amorphous Ta₄₇Lu₂₇Hf₂₆ oxide", "nominal_atomic_percent": {"Hf": 8.39, "Lu": 8.71, "O": 67.74, "Ta": 15.16}, "how_its_cells_were_made": "The learned potential PET-MAD-S 1.6 cooled 6 melts of about 100 atoms (starting temperature 4400 to 4500 K) at 98 to 99 K/ps, with its pressure corrected to DFT's, to 45% of their starting temperature, and then to 300 K in a few ps. VASP, in r²SCAN+rVV10 without spin, then relaxed each glass's atoms and volume at 0 K. Springs kept the hot anions from pairing. So fast a quench leaves more disorder than a real glass has, and the composition may really crystallise or unmix.", "cell": "Number 2 of 6. One cell's values scatter about the glass's.", "atoms_in_the_cell": {"Hf": 9, "Lu": 9, "O": 69, "Ta": 15}, "structure": {"method": "A learned potential's quench, last relaxed in r²SCAN+rVV10 by our DFT code.", "cubic_cell_side_angstrom": 11.036, "positions_angstrom": {"Hf": [[7.82, 5.8, 5.72], [6.14, 2.16, 2.83], [10.7, 1.62, 10.05], [10.65, 4.36, 1.56], [10.41, 0.5, 6.86], [5.83, 10.47, 0.8], [5.09, 2.55, 10.61], [10.25, 4.1, 7.98], [7.36, 1.24, 8.58]], "Lu": [[2.45, 2.49, 8.48], [4.81, 5.52, 4.47], [1.15, 6.85, 3.71], [6.89, 6.57, 1.95], [9.04, 6.61, 9.81], [10.9, 3.71, 4.8], [3.47, 2.12, 4.89], [2.27, 9.78, 4.87], [1.54, 6.11, 10.36]], "O": [[0.61, 3.3, 9.45], [3.67, 10.1, 1.17], [1.56, 0.11, 2.71], [8.64, 4.79, 1.73], [9.11, 4.47, 9.55], [5.83, 0.27, 7.71], [6.95, 5.72, 3.92], [3.04, 10.58, 9.28], [4.74, 1.34, 1.3], [5.64, 8.42, 0.89], [4.42, 4.22, 0.51], [5.32, 8.69, 3.43], [3.81, 0.09, 4.03], [9.63, 8.27, 0.29], [1.67, 4.63, 1.08], [7.33, 5.79, 10.92], [9.67, 2.84, 0.34], [0.75, 8.29, 5.26], [7.32, 10.58, 4.99], [7.59, 5.43, 7.84], [9.77, 10.79, 2.83], [10.7, 2.62, 2.83], [9.68, 2.19, 8.1], [6.09, 0.66, 10.23], [1.37, 2.13, 4.66], [3.18, 1.85, 10.47], [9.71, 1.67, 5.28], [5.07, 5.9, 8.19], [2.4, 5.17, 8.55], [4.56, 9.51, 5.96], [4.75, 3.56, 3.38], [0.77, 5.98, 5.83], [4.81, 8.81, 8.47], [0.4, 10.87, 5.22], [10.91, 10.25, 10.05], [6.32, 0.07, 2.63], [10.72, 9.43, 7.5], [8.34, 8.58, 8.99], [3.47, 6.74, 6.1], [7.91, 10.04, 0.69], [4.7, 6.26, 2.33], [3.5, 4.01, 5.99], [6.74, 2.9, 1.01], [1.45, 8.01, 9.27], [3.35, 1.13, 6.88], [6.92, 3.15, 9.5], [10.86, 5.23, 3.31], [1.03, 1.09, 0.38], [0.82, 0.81, 8.3], [7.1, 2.53, 6.97], [2.75, 8.3, 3.33], [2.3, 9.62, 7.08], [4.59, 3.2, 8.65], [10.54, 6.33, 8.14], [8.11, 8.06, 2.84], [8.44, 0.26, 7.07], [5.72, 1.47, 4.83], [0.99, 3.66, 6.87], [10.65, 5.84, 0.1], [6.05, 4.55, 5.98], [7.83, 2.36, 3.81], [9.36, 4.47, 6.09], [9.15, 7.38, 5.81], [2.76, 7.23, 0.69], [6.37, 7.3, 6.13], [2.72, 2.5, 2.27], [8.82, 0.61, 9.85], [10.95, 8.19, 2.63], [2.71, 5.26, 3.62]], "Ta": [[4.9, 7.47, 7.2], [2.28, 5.19, 6.73], [6.11, 4.25, 7.83], [3.29, 4.33, 2.01], [10.71, 7.64, 6.66], [1.37, 9.77, 8.78], [8.06, 3.99, 0.09], [7.64, 1.38, 5.45], [9.44, 9.03, 2.12], [9.04, 9.74, 10.2], [0.1, 0.92, 3.59], [5.53, 10.26, 4.33], [3.92, 8.08, 1.82], [2.72, 0.88, 1.2], [4.14, 10.55, 7.65]]}}, "density": {"method": "The volume that VASP's r²SCAN+rVV10 gave after the learned potential's quench.", "known_error": "It was 4% from the measured density (root mean square) in 45 oxide glasses and dense films.", "g_per_cm3": 8.65}, "thermal_conductivity": {"method": "Calculated by the harmonic theory of Allen and Feldman, in r²SCAN+rVV10 without spin, by our plane-wave PAW DFT code. That relaxed the cell's atoms again at its volume, to 0.003 eV/Å, and found its force constants by perturbation theory, at 500 eV and Γ. They were interpolated to 4×4×4 wavevectors, with the long-ranged forces of the Born charges. A mode's diffusivity sums its couplings to the others by the heat flux, and we gave that sum's delta function a Gaussian's standard deviation of 1.1 meV, which is four spacings of the lower half of the modes. The modes have Bose–Einstein statistics, and the structure is frozen at every temperature. Anharmonicity, the long free paths of sound waves, any electrons' heat and a film's interfaces are left out.", "known_error": "It usually reads low, and it failed its check on films. For about 55 bulk oxide glasses at room temperature, it gave a median 0.8 of the measured value, and 0.65 to 1.1 for eight in ten. About a quarter of those were measured as diffusivities, which we multiplied by our own heat capacities. For 19 oxide and nitride films the median was 0.8 too, but that range was 0.5 to 1.6, and it predicted the changes between one laboratory's films no better than assuming none. In–Zn and In–Ga–Zn oxides read 0.45 to 0.75, and no oxide of Hf or Zr could be checked. Other temperatures are nearly unchecked, and the cold values can be much lower still, as Si₃N₄'s was at 100 K.", "at_300_k_w_per_m_k": 0.723, "along_x_y_and_z_at_300_k_w_per_m_k": [0.728, 0.731, 0.709], "by_temperature_w_per_m_k": {"100 K": 0.362, "150 K": 0.492, "200 K": 0.593, "250 K": 0.668, "300 K": 0.723, "400 K": 0.793, "500 K": 0.833, "600 K": 0.857}}, "dielectric_response": {"method": "Perturbation theory in r²SCAN+rVV10 by our DFT code, on a shifted 2×2×2 mesh, with the ions' part from the harmonic modes at Γ. One soft mode can dominate that part in a cell.", "known_error": "These weren't themselves checked against measurements. In 356 oxide cells both constants were a median 2% above those of a method in VASP, whose static constant erred by about 25% against measured oxides. That one was 1.6 to 1.8 times too high for five of nine films with much La or Zr, and only 0.4 to 0.6 of the four highest measured constants, those of Nb₂O₅, SrTa₂O₆, LaLuO₃ and a bismuth borate.", "electronic_dielectric_constant": 4.22, "static_dielectric_constant": 19.4, "mean_born_charges_e": {"Hf": 5.07, "Lu": 3.93, "O": -2.4, "Ta": 5.62}}, "run_times": ["r²SCAN+rVV10 relaxation, perturbation theory with a field and Allen–Feldman sums in our DFT code (102 atoms): 878 s on 16 vCPUs (AMD EPYC)."]}